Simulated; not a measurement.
{"formula": "SrLaAgS3", "space_group": "Cmcm", "property": "band gap", "method": {"name": "HSE06, without phonons or spin–orbit coupling, but for the values that name the coupling", "program": "dft", "known_error": "In our tests on 80 compounds of Cu or Ag, HSE06 missed the measured gap by 0.35 eV on average, and was usually too narrow."}, "notes": ["HSE06's band edges were sought on its k-mesh, at points where the ground state's bands lie at or near their edges, and where its own levels pointed to a narrower gap. So a place that symmetry doesn't fix is usually taken from those bands, and is only rough.", "Coordinates of k are in the reciprocal axes of the conventional cell."], "values": {"band_gap_eV": 2.72, "gap_type": "indirect", "valence_top_at": "Γ", "conduction_bottom_at": "zone-boundary point k = (0, 1, 0)", "least_direct_gap_eV": 2.98, "least_direct_gap_at": "near k = (0, 0.67, 0)", "band_gap_with_spin_orbit_eV": 2.71}, "structure": {"cell": {"a": 4.14, "b": 13.256, "c": 10.737}, "sites": [["Ag", "4c", 0, 0.4768, 0.25], ["Sr", "4c", 0, 0.7522, 0.25], ["La", "4a", 0, 0, 0], ["S", "4c", 0, 0.0903, 0.25], ["S", "8f", 0, 0.3571, 0.0689]], "relaxed_in": "r²SCAN+rVV10", "starting_structure": "a calculated one from the Open Quantum Materials Database"}, "ground_state": {"method": "r²SCAN+rVV10", "program": "dft", "energy_above_hull_meV_per_atom": 44, "band_gap_eV": 2.23, "magnetic_order": "none"}, "notes_on_the_results": {"notes": ["The gap with spin–orbit coupling is HSE06's, less the 0.01 eV that the coupling takes from the gap in r²SCAN on this structure."]}, "run_times": {"this_property": ["HSE06 single point with band energies (12 atoms, 48 k-points, bands at 2 k-points): 22 s on 16 vCPUs (AMD EPYC).", "r²SCAN single point, 2 runs (12 atoms): 9 s (48 k-points) and 17 s (144 k-points) on 4 vCPUs (AMD EPYC).", "r²SCAN single point with band energies, 2 runs (12 atoms, 48 k-points): 13 s (bands at 16 k-points) and 21 s (bands at 50 k-points) on 4 vCPUs (AMD EPYC).", "r²SCAN+SOC single point with band energies (12 atoms, 48 k-points, with a search for the band edges over many further k-points): 18 s on 16 vCPUs (AMD EPYC).", "Together these used 15 vCPU-minutes.", "Of these, the runs added for a study of the band edges with spin–orbit coupling (methods run: r²SCAN, r²SCAN+SOC) used 8.8 vCPU-minutes.", "A calculation may also rest on runs that weren't added for it."]}}